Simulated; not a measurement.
{"material": "Al₀.₄₃₇₅Ga₀.₅₆₂₅N/AlN on AlN(0001)", "family": "junctions of wurtzite nitrides and oxides", "design": {"substrate": "AlN", "face": "0001", "first": "Al0.4375Ga0.5625N", "second": "AlN"}, "junction": "Al₀.₄₃₇₅Ga₀.₅₆₂₅N/AlN on AlN(0001)", "substrate": "AlN", "face": "0001", "method": "VASP. Each layer is strained to the substrate's lattice and relaxed in r²SCAN+rVV10. Its band edges are HSE06's, plus the shift that spin–orbit coupling gives the valence edge in r²SCAN. A superlattice of the two, relaxed in r²SCAN, lines them up. An alloy's conduction edge is the centre of its lowest unfolded valley.", "check_against_measurements": {"summary": "Against ten measured wurtzite junctions, all with GaN or ZnO as one side, changes in the barrier for holes were worse than predicting none. That comes from ScAlN on GaN, which missed a second-hand value (Jin et al., 2020, as quoted by Lonergan et al., 2026) by 0.79 eV. Our DFT code gives the same barrier within 0.01, and the cause is unchecked. Scandium was left out of these rules after that was seen. The other nine missed by 0.07 on average, where their measured barriers average only 0.11 and none is over 0.25, so they miss the bar too. Of four barriers for electrons, two came out at about half the measured value, and one at over twice it. Larger barriers are unchecked, and the gaps weren't scored.", "properties": {"barrier for electrons": {"bar": "missed, with only four measured junctions against the six needed, which were 0.18 eV off on barriers that average 0.33", "least_change_taken_as_resolved": "0.35 eV"}, "barrier for holes": {"bar": "missed, with an error in a change of 0.25 eV, or 0.09 without one junction with scandium, where predicting no change has 0.17 and the bar is half of that", "least_change_taken_as_resolved": "0.35 eV"}}, "failed": {"barrier for holes, counting one junction with scandium, which was then left out of the family": "an error in a change of 0.25 eV, against a bar of 0.09 and 0.17 for predicting no change"}}, "limits": "The atoms are at rest and the interfaces abrupt. Each layer is taken as coherent and uniform, whether or not it could be grown so. This method's gaps are mostly too small, by up to about 0.3 eV in cubic III–V compounds, 0.5 in cubic II–VI ones and 0.9 in ZnO, so it can close a narrow gap that is really open. On this polar face the layers' polarisation gives them fields. The barriers are the steps at the interfaces, without those. An alloy's small cell can split its top valence bands without any strain, which lifts its valence edge. The small cell also mixes the valleys, so the conduction edge can lie 0.3 eV above the cell's lowest level, and is then uncertain by about 0.1. The line-up is the mean over two cuts of the alloy's cell, of which the first is shown.", "definition": "A barrier is the step in energy that a carrier meets in passing from the first layer into the second, as the mean of the superlattice's two interfaces. For electrons it is the second layer's conduction edge less the first's, and for holes the first layer's valence edge less the second's.", "barriers_eV": {"HSE06": {"electrons": 0.896, "holes": 0.475}, "HSE06 with spin–orbit coupling": {"electrons": 0.896, "holes": 0.476}}, "alignment_as_calculated": "of type I, with both carriers in the first layer", "fields_along_0001_in_the_superlattices_layers_MV_per_cm": [-3.7, 3.6], "first_layer": {"material": "Al0.4375Ga0.5625N", "cell": "one special quasirandom structure of 32 atoms", "unstrained_a_by_Vegards_law_A": 3.147, "mean_strain_in_plane_percent": -1.43, "strain_along_growth_axis_percent": 0.86, "mean_tensile_stress_in_plane_GPa": -6.8, "mean_bond_lengths_A": {"Al–N": 1.88, "Ga–N": 1.931}, "band_gap_eV": {"HSE06": 4.265, "HSE06 with spin–orbit coupling": 4.265}, "HSE06_valleys_above_conduction_edge_eV": {"Γ": [0.0], "U": [1.43, 1.43, 1.43], "K": [1.84], "M": [2.42, 2.45, 2.43]}, "r2SCAN_splitting_of_top_two_valence_bands_by_strain_and_the_cells_low_symmetry_eV": 0.019, "structure_before_relaxing": {"cell_A": [[6.204, 0.0, 0.0], [-3.102, 5.373, 0.0], [0.0, 0.0, 10.266]], "symbols": ["Al", "N", "Al", "N", "Ga", "N", "Ga", "N", "Al", "N", "Al", "N", "Ga", "N", "Ga", "N", "Ga", "N", "Ga", "N", "Al", "N", "Ga", "N", "Ga", "N", "Al", "N", "Ga", "N", "Al", "N"], "positions_A": [[-0.0, 1.791, 1.283], [-0.0, 1.791, 3.208], [1.551, 0.895, 3.85], [1.551, 0.895, 0.642], [-0.0, 1.791, 6.416], [-0.0, 1.791, 8.341], [1.551, 0.895, 8.983], [1.551, 0.895, 5.775], [-1.551, 4.477, 1.283], [-1.551, 4.477, 3.208], [-0.0, 3.582, 3.85], [-0.0, 3.582, 0.642], [-1.551, 4.477, 6.416], [-1.551, 4.477, 8.341], [-0.0, 3.582, 8.983], [-0.0, 3.582, 5.775], [3.102, 1.791, 1.283], [3.102, 1.791, 3.208], [4.653, 0.895, 3.85], [4.653, 0.895, 0.642], [3.102, 1.791, 6.416], [3.102, 1.791, 8.341], [4.653, 0.895, 8.983], [4.653, 0.895, 5.775], [1.551, 4.477, 1.283], [1.551, 4.477, 3.208], [3.102, 3.582, 3.85], [3.102, 3.582, 0.642], [1.551, 4.477, 6.416], [1.551, 4.477, 8.341], [3.102, 3.582, 8.983], [3.102, 3.582, 5.775]]}, "structure_after_relaxing": {"cell_A": [[6.204, 0.0, 0.0], [-3.102, 5.373, 0.0], [0.0, 0.0, 10.266]], "symbols": ["Al", "N", "Al", "N", "Ga", "N", "Ga", "N", "Al", "N", "Al", "N", "Ga", "N", "Ga", "N", "Ga", "N", "Ga", "N", "Al", "N", "Ga", "N", "Ga", "N", "Al", "N", "Ga", "N", "Al", "N"], "positions_A": [[0.005, 1.791, 1.303], [0.034, 1.807, 3.194], [1.549, 0.892, 3.833], [1.519, 0.875, 0.686], [0.009, 1.795, 6.4], [0.004, 1.795, 8.335], [1.555, 0.895, 8.999], [1.586, 0.912, 5.727], [-1.558, 4.476, 1.301], [-1.557, 4.477, 3.206], [-0.006, 3.58, 3.819], [-0.035, 3.564, 0.699], [-1.551, 4.477, 6.401], [-1.583, 4.459, 8.347], [-0.006, 3.583, 9.014], [-0.003, 3.583, 5.703], [3.1, 1.8, 1.299], [3.069, 1.814, 3.239], [4.655, 0.899, 3.855], [4.686, 0.917, 0.667], [3.093, 1.796, 6.402], [3.094, 1.831, 8.302], [4.646, 0.901, 8.983], [4.619, 0.913, 5.798], [1.562, 4.473, 1.297], [1.558, 4.439, 3.243], [3.109, 3.583, 3.849], [3.141, 3.601, 0.603], [1.551, 4.466, 6.41], [1.579, 4.454, 8.363], [3.105, 3.577, 8.979], [3.104, 3.543, 5.734]]}}, "second_layer": {"material": "AlN", "cell": "four atoms", "unstrained_a_by_Vegards_law_A": 3.102, "mean_strain_in_plane_percent": 0.0, "strain_along_growth_axis_percent": 0.0, "mean_tensile_stress_in_plane_GPa": 0.0, "mean_bond_lengths_A": {"Al–N": 1.888}, "band_gap_eV": {"HSE06": 5.637, "HSE06 with spin–orbit coupling": 5.636}, "HSE06_valleys_above_conduction_edge_eV": {"Γ": [-0.0], "U": [0.67, 0.67, 0.67], "K": [0.71], "M": [1.55, 1.55, 1.55]}, "r2SCAN_splitting_of_top_two_valence_bands_eV": 0.223, "structure_before_relaxing": {"cell_A": [[3.102, 0.0, 0.0], [-1.551, 2.686, 0.0], [0.0, 0.0, 4.97]], "symbols": ["Al", "N", "Al", "N"], "positions_A": [[-0.0, 1.791, 1.242], [-0.0, 1.791, 3.106], [1.551, 0.895, 3.728], [1.551, 0.895, 0.621]]}, "structure_after_relaxing": {"cell_A": [[3.102, 0.0, 0.0], [-1.551, 2.686, 0.0], [0.0, 0.0, 4.97]], "symbols": ["Al", "N", "Al", "N"], "positions_A": [[0.0, 1.791, 1.226], [-0.0, 1.791, 3.123], [1.551, 0.895, 3.711], [1.551, 0.895, 0.638]]}}, "superlattice_before_relaxing": {"cell_A": [[6.204, 0.0, 0.0], [-3.102, 5.373, 0.0], [0.0, 0.0, 30.31]], "symbols": ["Al", "N", "Al", "N", "Ga", "N", "Ga", "N", "Al", "N", "Al", "N", "Ga", "N", "Ga", "N", "Ga", "N", "Ga", "N", "Al", "N", "Ga", "N", "Ga", "N", "Al", "N", "Ga", "N", "Al", "N", "Al", "N", "Al", "N", "Al", "N", "Al", "N", "Ga", "N", "Ga", "N", "Ga", "N", "Al", "N", "Al", "N", "Al", "N", "Al", "N", "Al", "N", "Al", "N", "Al", "N", "Al", "N", "Al", "N", "Al", "N", "Al", "N", "Al", "N", "Al", "N", "Al", "N", "Al", "N", "Al", "N", "Al", "N", "Al", "N", "Al", "N", "Al", "N", "Al", "N", "Al", "N", "Al", "N", "Al", "N", "Al", "N"], "positions_A": [[0.005, 1.791, 1.303], [0.034, 1.807, 3.194], [1.549, 0.892, 3.833], [1.519, 0.875, 0.686], [0.009, 1.795, 6.4], [0.004, 1.795, 8.335], [1.555, 0.895, 8.999], [1.586, 0.912, 5.727], [-1.558, 4.476, 1.301], [-1.557, 4.477, 3.206], [-0.006, 3.58, 3.819], [-0.035, 3.564, 0.699], [-1.551, 4.477, 6.401], [-1.583, 4.459, 8.347], [-0.006, 3.583, 9.014], [-0.003, 3.583, 5.703], [3.1, 1.8, 1.299], [3.069, 1.814, 3.239], [4.655, 0.899, 3.855], [4.686, 0.917, 0.667], [3.093, 1.796, 6.402], [3.094, 1.831, 8.302], [4.646, 0.901, 8.983], [4.619, 0.913, 5.798], [1.562, 4.473, 1.297], [1.558, 4.439, 3.243], [3.109, 3.583, 3.849], [3.141, 3.601, 0.603], [1.551, 4.466, 6.41], [1.579, 4.454, 8.363], [3.105, 3.577, 8.979], [3.104, 3.543, 5.734], [0.005, 1.791, 11.569], [0.034, 1.807, 13.46], [1.549, 0.892, 14.099], [1.519, 0.875, 10.952], [-1.558, 4.476, 11.567], [-1.557, 4.477, 13.472], [-0.006, 3.58, 14.085], [-0.035, 3.564, 10.965], [3.1, 1.8, 11.565], [3.069, 1.814, 13.505], [4.655, 0.899, 14.121], [4.686, 0.917, 10.933], [1.562, 4.473, 11.563], [1.558, 4.439, 13.509], [3.109, 3.583, 14.115], [3.141, 3.601, 10.869], [-0.0, 1.791, 16.625], [-0.0, 1.791, 18.522], [1.551, 0.895, 19.11], [1.551, 0.895, 16.037], [-0.0, 1.791, 21.595], [-0.0, 1.791, 23.492], [1.551, 0.895, 24.08], [1.551, 0.895, 21.007], [-0.0, 1.791, 26.565], [-0.0, 1.791, 28.462], [1.551, 0.895, 29.05], [1.551, 0.895, 25.977], [-1.551, 4.477, 16.625], [-1.551, 4.477, 18.522], [-0.0, 3.582, 19.11], [-0.0, 3.582, 16.037], [-1.551, 4.477, 21.595], [-1.551, 4.477, 23.492], [-0.0, 3.582, 24.08], [-0.0, 3.582, 21.007], [-1.551, 4.477, 26.565], [-1.551, 4.477, 28.462], [-0.0, 3.582, 29.05], [-0.0, 3.582, 25.977], [3.102, 1.791, 16.625], [3.102, 1.791, 18.522], [4.653, 0.895, 19.11], [4.653, 0.895, 16.037], [3.102, 1.791, 21.595], [3.102, 1.791, 23.492], [4.653, 0.895, 24.08], [4.653, 0.895, 21.007], [3.102, 1.791, 26.565], [3.102, 1.791, 28.462], [4.653, 0.895, 29.05], [4.653, 0.895, 25.977], [1.551, 4.477, 16.625], [1.551, 4.477, 18.522], [3.102, 3.582, 19.11], [3.102, 3.582, 16.037], [1.551, 4.477, 21.595], [1.551, 4.477, 23.492], [3.102, 3.582, 24.08], [3.102, 3.582, 21.007], [1.551, 4.477, 26.565], [1.551, 4.477, 28.462], [3.102, 3.582, 29.05], [3.102, 3.582, 25.977]]}, "superlattice_after_relaxing": {"cell_A": [[6.204, 0.0, 0.0], [-3.102, 5.373, 0.0], [0.0, 0.0, 30.31]], "symbols": ["Al", "N", "Al", "N", "Ga", "N", "Ga", "N", "Al", "N", "Al", "N", "Ga", "N", "Ga", "N", "Ga", "N", "Ga", "N", "Al", "N", "Ga", "N", "Ga", "N", "Al", "N", "Ga", "N", "Al", "N", "Al", "N", "Al", "N", "Al", "N", "Al", "N", "Ga", "N", "Ga", "N", "Ga", "N", "Al", "N", "Al", "N", "Al", "N", "Al", "N", "Al", "N", "Al", "N", "Al", "N", "Al", "N", "Al", "N", "Al", "N", "Al", "N", "Al", "N", "Al", "N", "Al", "N", "Al", "N", "Al", "N", "Al", "N", "Al", "N", "Al", "N", "Al", "N", "Al", "N", "Al", "N", "Al", "N", "Al", "N", "Al", "N"], "positions_A": [[0.005, 1.792, 1.285], [0.035, 1.808, 3.188], [1.55, 0.892, 3.825], [1.516, 0.873, 0.658], [0.009, 1.795, 6.395], [0.004, 1.795, 8.339], [1.555, 0.895, 8.997], [1.585, 0.913, 5.727], [-1.551, 4.479, 1.293], [-1.553, 4.479, 3.205], [-0.006, 3.58, 3.814], [-0.036, 3.563, 0.662], [-1.552, 4.477, 6.392], [-1.584, 4.46, 8.349], [-0.007, 3.584, 9.008], [-0.002, 3.583, 5.705], [3.099, 1.792, 1.288], [3.069, 1.811, 3.236], [4.656, 0.901, 3.847], [4.688, 0.915, 0.645], [3.093, 1.797, 6.395], [3.094, 1.832, 8.306], [4.646, 0.901, 8.982], [4.619, 0.914, 5.8], [1.553, 4.475, 1.291], [1.555, 4.441, 3.245], [3.11, 3.583, 3.834], [3.139, 3.603, 0.637], [1.552, 4.467, 6.402], [1.58, 4.454, 8.366], [3.105, 3.577, 8.979], [3.104, 3.543, 5.729], [0.006, 1.794, 11.569], [0.037, 1.811, 13.466], [1.546, 0.891, 14.102], [1.52, 0.875, 10.961], [-1.556, 4.476, 11.569], [-1.554, 4.476, 13.482], [-0.005, 3.58, 14.1], [-0.036, 3.565, 10.968], [3.1, 1.801, 11.57], [3.069, 1.815, 13.523], [4.661, 0.899, 14.121], [4.686, 0.918, 10.943], [1.56, 4.472, 11.563], [1.556, 4.437, 13.519], [3.11, 3.587, 14.119], [3.142, 3.601, 10.878], [0.007, 1.795, 16.622], [0.004, 1.793, 18.513], [1.551, 0.895, 19.111], [1.549, 0.894, 16.003], [-0.001, 1.79, 21.598], [-0.001, 1.79, 23.491], [1.551, 0.895, 24.088], [1.551, 0.894, 21.002], [0.001, 1.791, 26.577], [0.001, 1.792, 28.468], [1.547, 0.892, 29.072], [1.551, 0.896, 25.98], [-1.549, 4.478, 16.612], [-1.55, 4.477, 18.507], [-0.0, 3.582, 19.111], [-0.002, 3.58, 16.002], [-1.551, 4.477, 21.6], [-1.552, 4.477, 23.493], [0.0, 3.581, 24.088], [-0.001, 3.582, 21.002], [-1.55, 4.477, 26.575], [-1.549, 4.478, 28.464], [-0.005, 3.58, 29.074], [0.0, 3.581, 25.979], [3.095, 1.794, 16.618], [3.098, 1.792, 18.511], [4.653, 0.895, 19.103], [4.655, 0.897, 16.071], [3.102, 1.79, 21.598], [3.102, 1.791, 23.491], [4.653, 0.895, 24.091], [4.653, 0.895, 20.998], [3.1, 1.789, 26.582], [3.099, 1.788, 28.476], [4.656, 0.897, 29.066], [4.652, 0.895, 25.984], [1.55, 4.47, 16.618], [1.55, 4.473, 18.511], [3.102, 3.582, 19.108], [3.105, 3.583, 16.013], [1.551, 4.477, 21.598], [1.551, 4.477, 23.491], [3.101, 3.581, 24.091], [3.103, 3.582, 21.001], [1.549, 4.476, 26.582], [1.547, 4.476, 28.476], [3.105, 3.584, 29.062], [3.101, 3.581, 25.984]]}, "run_times": ["r²SCAN+rVV10 relaxation of a strained layer in VASP, 2 runs (4 to 32 atoms): 98 to 1,383 s each on 16 vCPUs (Intel Xeon).", "r²SCAN and HSE06 levels of a strained layer in VASP, 2 runs (4 to 32 atoms): 66 to 2,197 s each on 16 vCPUs (AMD EPYC).", "r²SCAN levels of a strained layer, without and with spin–orbit coupling, in VASP, 2 runs (4 to 32 atoms): 37 to 943 s each on 16 vCPUs (Intel Xeon).", "r²SCAN relaxation of the superlattice in VASP, 2 runs (96 atoms): 834 to 926 s each on 60 vCPUs (AMD EPYC, Intel Xeon)."]}